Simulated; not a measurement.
{"formula": "Hg(NO3)(OH)", "space_group": "P2_1/c", "property": "point defect", "of": {"defect": "F on O's site", "site": ["O", "4e", 0.1095, 0.6305, 0.9024]}, "method": {"name": "HSE06 supercell at one k-point, with the atoms held where r²SCAN+rVV10 left them after a search in PBEsol, and corrected for its size", "program": "VASP 6.6.1, with our DFT code for the band gap and the permittivities, and pydefect 0.10.1 for the correction"}, "notes": ["Charges from +1 to −1 were calculated, in a supercell of 84 atoms whose images lie 9.7 Å apart. There, at one mean-value k-point, away from Γ, VASP relaxed 13 defect structures with PBEsol, and then, with r²SCAN+rVV10, the best at each charge that the defect held. A relaxation stops, often at its first step in the second functional, once it is predicted to gain under 4 meV more in the first or 8 meV in the second, and that gain is counted. One that runs out of steps may have up to 50 meV left. The size correction (after Kumagai and Oba) uses a static permittivity of 6.5 to 9.4 by axis. Of three sites it is on the one that is lowest at a charge of +1, by 0.80 and 0.84 eV in PBEsol. Its other charges were started only there, and on another site its levels may differ. Of the four sites that O has, only three were calculated.", "Only the nearest neighbours are listed, so longer bonds may be left out.", "The remaining notes are on the crystal's structure and ground state.", "The gap in r²SCAN+rVV10 is typically 20 to 30% too narrow, by our tests."], "caution": "Some of these results are doubtful; see the notes after them.", "structure": {"cell": {"a": 6.517, "b": 7.163, "c": 7.621, "beta": 114.42}, "sites": [["Hg", "4e", 0.004, 0.1311, 0.2725], ["N", "4e", 0.4135, 0.159, 0.0811], ["H", "4e", 0.2754, 0.6358, 0.9502], ["O", "4e", 0.1095, 0.6305, 0.9024], ["O", "4e", 0.213, 0.1049, 0.0384], ["O", "4e", 0.4266, 0.5722, 0.2977], ["O", "4e", 0.4434, 0.2005, 0.4961]], "relaxed_in": "r²SCAN+rVV10", "starting_structure": "a calculated one from the Materials Project"}, "values": {"host_band_gap_eV": 3.78, "stable_charges": [1, -1], "transition_levels": [{"charges": "+1/-1", "above_valence_band_eV": 2.51, "below_conduction_band_eV": 1.28}]}, "ground_state": {"method": "r²SCAN+rVV10", "program": "our DFT code", "energy_above_hull_meV_per_atom": 0, "magnetic_order": "none"}, "notes_on_the_results": {"notes": ["VASP then ran HSE06 on four of the defect's structures and on the perfect cell, with the atoms held. Those are the states that were stable in r²SCAN or might become so, and the hybrid hasn't tested any other charge. The valence-band top is the perfect cell's highest level, moved by r²SCAN's step from its k-point to the true top, and the gap of 3.8 eV is HSE06's by our DFT code. These values leave out spin–orbit coupling, which narrows the ground state's gap by 0.03 eV.", "As the Fermi level rises through the gap, the defect's charge goes from +1 to −1. (+1/−1) lies 2.51 eV above the valence-band top and 1.28 eV below the conduction-band bottom. It takes more than one electron at once (negative U), and there the charge 0 lies 0.73 eV higher.", "Counting from the valence-band top, the study from r²SCAN+rVV10's energies, in the same gap, has (+1/−1) at 2.40 eV.", "At a charge of +1, it has 1 H at 1.38 Å, where O had 1 H at 0.99 Å. At a charge of −1, it has 1 H at 0.99 Å, where O had 1 H at 0.99 Å, and lies 1.9 Å off the site, and one H atom has moved 1.3 Å away from the defect's site.", "HSE06 often makes so wide a gap too narrow, by a few tenths of an eV or, in the widest, by over 2 eV, so levels may lie further from one edge or both than is given, and one just inside the true gap may be missed."], "on_the_method": {"known_error": "Twenty donors' levels were 0.13 eV from measured ones on average, but the eight deeper than 0.1 eV were 0.3 off and the worst 1.2."}}, "run_times": {"this_property": ["Our DFT code, r²SCAN single point (28 atoms, 36 k-points): 7 s on 4 vCPUs (AMD EPYC 9R45).", "Our DFT code, r²SCAN single point (28 atoms, 120 k-points): 10 s on 16 vCPUs (AMD EPYC).", "Our DFT code, r²SCAN single point with band energies, 2 runs (28 atoms, 36 k-points): 8 s (bands at 16 k-points) and 14 s (bands at 92 k-points) on 16 vCPUs (AMD EPYC).", "Our DFT code, HSE06 single point with band energies (28 atoms, 36 k-points, bands at 1 k-point): 3.2 min on 16 vCPUs (Intel Xeon).", "Our DFT code, r²SCAN single point with band energies (28 atoms, 60 k-points, bands at 4 k-points): 12 s on 16 vCPUs (Intel Xeon).", "Our DFT code, r²SCAN DFPT Γ-point phonons, permittivity and Born charges with their ground state (28 atoms, 48 k-points, further k-points of its own for the field's response): 1.9 min on 16 vCPUs (Intel Xeon).", "pydefect, finite-size charge corrections, 22 runs: 2 to 5 s each on 4 vCPUs, summing to 64 s.", "Its runs, timed or not, include those on the perfect crystal, and the semilocal search for the defect's structures."]}}